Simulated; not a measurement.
{"formula": "YTe", "space_group": "Fm-3m", "property": "surface energy and work function", "of": {"face": "(1 1 1)", "termination": "half a plane of Y, with Te at 1.77 Å beneath it as cut"}, "method": {"name": "r²SCAN+rVV10 on a slab", "program": "dft", "known_error": "In our r²SCAN tests, work functions were 0.2 eV too low on average and up to 0.7 (37 faces of 16 crystals), and five elements' mean surface energies within 21% of measurement; compounds' are untested."}, "notes": ["The surface stress is rough: in our test on one face of a metal, it went from 0.8 to 1.9 N/m with the mesh and the thickness.", "The cut leaves half of one plane on each side, and a face that ends in a whole plane can have very different values.", "The cut breaks 18.4 Y–Te (3.07 Å) bonds per nm², for the two new faces together.", "The slab is bare and stoichiometric. A learned potential (PET-OMat) chose its cut and starting positions, from which r²SCAN+rVV10 relaxed it, with its middle held. A reconstruction may have been missed, and no other thickness was tried.", "The values leave out spin–orbit coupling.", "The remaining notes are on the crystal's structure and ground state.", "A real form can lie above another if it is made at high pressure or temperature. DFT can also misrank two forms, as r²SCAN puts rutile above anatase, and hcp Co above bcc."], "caution": "The crystal's structure or ground state is in some doubt; see the notes after the results.", "values": {"surface_energy_J_per_m2": 1.11, "work_function_eV": 3.04, "tensile_surface_stress_averaged_over_directions_N_per_m": 0.1, "outer_atoms_move_out_from_slab_middle_A": {"Y": -0.47}}, "structure": {"cell": {"a": 6.138}, "sites": [["Y", "4a", 0, 0, 0], ["Te", "4b", 0.5, 0.5, 0.5]], "relaxed_in": "r²SCAN+rVV10", "starting_structure": "a measured one from the Crystallography Open Database", "slab": {"atoms": 16, "thickness_A": 14.2, "surface_cell": {"a": 4.34, "b": 7.52, "gamma": 90.0}}}, "ground_state": {"method": "r²SCAN+rVV10", "program": "dft", "energy_above_hull_meV_per_atom": 35, "magnetic_order": "none"}, "notes_on_the_results": {"notes": ["Another cut of this face gives 1.06 J/m², as the mean of its two sides.", "Another cut of this face gives 0.97 J/m².", "The remaining notes are on the crystal's structure and ground state.", "The crystal lies 35 meV per atom above another structure of this formula, one built by analogy with a form of ScTe, in space group P6_3/mmc."]}, "run_times": {"this_property": ["The learned potential PET-OMat, first guess at the structure, which DFT may not use (2 atoms): 10 s on 4 vCPUs (AMD EPYC).", "The learned potential PET-OMat, screening and relaxations of candidate slabs, 3 runs (at most 112 atoms): from 19 s (1 face) to 44 s (8 faces) on 16 vCPUs (AMD EPYC), summing to 94 s.", "r²SCAN+rVV10 relaxation in a fixed cell, 6 runs (cell with vacuum): from 11 s (10 atoms, 81 k-points, 4 steps) to 38 s (28 atoms, 30 k-points, 4 steps) on 16 vCPUs (AMD EPYC), summing to 2.2 min.", "r²SCAN+rVV10 single point, 7 runs: from 24 s (10 atoms, 169 k-points, cell with vacuum) to 64 s (4 atoms, 1,976 k-points) on 4 vCPUs (AMD EPYC), summing to 4.3 min.", "r²SCAN+rVV10 single point, 4 runs (cell with vacuum): from 19 s (14 atoms, 117 k-points) to 33 s (28 atoms, 63 k-points) on 16 vCPUs (AMD EPYC), summing to 1.7 min.", "Together these used 1.8 vCPU-hours.", "These runs were for 6 cuts of its faces together."]}}